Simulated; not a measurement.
{"formula": "In2Te3", "space_group": "R-3m", "property": "plasma frequency and Fermi velocity", "method": {"name": "r²SCAN+rVV10", "program": "The DFT code and BoltzTraP2 26.3.1", "known_error": "In our tests on 28 metals, its plasma frequencies missed the measured ones by 13% in the median and were mostly too high, most of all in the magnets Fe and FeSn, at 1.7 and 2.6 times the measured."}, "notes": ["BoltzTraP2 interpolated the bands from 169 irreducible k-points. The sums over the Fermi surface are at 300 K, without spin–orbit coupling. The plasma frequency is Drude's, unscreened. All electrons are taken to have one mean free path λ, which isn't calculated. Correlations that make electrons heavier are left out.", "The remaining notes are on the crystal's structure and ground state.", "A real form can lie above another if it is made at high pressure or temperature. DFT can also misrank two forms, as r²SCAN puts rutile above anatase, and hcp Co above bcc."], "caution": "The crystal's structure or ground state is in some doubt; see the notes after the results.", "structure": {"cell": {"a": 4.265, "c": 29.46}, "sites": [["In", "6c", 0, 0, 0.3998], ["Te", "3a", 0, 0, 0], ["Te", "6c", 0, 0, 0.2163]], "relaxed_in": "r²SCAN+rVV10", "starting_structure": "a calculated one from the Materials Project"}, "values": {"plasma_frequency_eV": 2.4, "rms_fermi_velocity_1e5_m_per_s": 5.61, "resistivity_times_mean_free_path_1e-16_ohm_m2": 52.2, "lowest_plasma_frequency_eV": 2.07, "highest_plasma_frequency_eV": 2.95, "resistivity_times_mean_free_path_along_best_axis_1e-16_ohm_m2": 32.7, "resistivity_times_mean_free_path_along_worst_axis_1e-16_ohm_m2": 74.3}, "ground_state": {"method": "r²SCAN+rVV10", "program": "dft", "energy_above_hull_meV_per_atom": 43, "magnetic_order": "none"}, "notes_on_the_results": {"notes": ["The plasma frequency is 2.07 eV in the ab plane and 2.95 along c, with a root mean square of 2.40.", "The resistivity times λ is 74.3 × 10⁻¹⁶ Ω m² in the ab plane and 32.7 along c, with a harmonic mean of 52.2.", "The remaining notes are on the crystal's structure and ground state.", "Another structure of this formula, one from OQMD in space group Cc, lies 43 meV per atom below the crystal."]}, "run_times": {"this_property": ["r²SCAN+rVV10 single point with band energies (5 atoms, 392 k-points, bands at 66 k-points): 9 s on 4 vCPUs (AMD EPYC).", "r²SCAN+rVV10 single point with band energies, 2 runs (5 atoms, 392 k-points): 10 s (bands at 320 k-points) and 13 s (bands at 169 k-points) on 16 vCPUs (AMD EPYC).", "BoltzTraP2, band interpolation and Boltzmann transport, 2 runs (5 atoms, 4 bands): 5 s (66 irreducible k-points) and 5 s (169 irreducible k-points) on 4 vCPUs (AMD EPYC).", "Together these used 7.4 vCPU-minutes."]}}